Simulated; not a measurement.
{"formula": "BaCa2Rh", "space_group": "Cmcm", "property": "optical response and colour of a metal", "method": {"name": "r²SCAN", "program": "dft", "known_error": "In our tests on 21 metals, its reflectance near 633 nm missed the measured one by 4 percentage points in the median, but by 19 to 28 in copper, TiN and AuAl₂, and in an earlier test by 38 in VN."}, "notes": ["The spectrum is that of independent particles, without local fields or spin–orbit coupling. The free electrons' damping isn't calculated, but taken as 0.1 eV. The transitions between bands are smeared by 0.1 eV, and their lifetimes, which would smooth peaks and dips, are left out.", "A reflectance is a flat surface's at normal incidence, and the colour is that of its mirror reflection in daylight. They and ε are means over polarisations. The film is free-standing and has that mean ε, and the sunlight is AM1.5G. The sphere is far smaller than the wavelength, and a value for a range is a mean over photon energy.", "Local fields would change ε most for light polarised perpendicular to its layers.", "The lowest plasmon is taken as the first energy at which ε₁ rises through zero with an ε₂ under 2, or under 5 if that zero is sharp. The strongest peak of energy loss can lie far higher. Over 8 eV ε₁ often grazes zero, so the plasmon can be many eV wide, and another zero could have counted. Its energy hasn't been tested against measurement."], "structure": {"cell": {"a": 4.163, "b": 13.421, "c": 9.795}, "sites": [["Ba", "4c", 0, 0.0816, 0.25], ["Ca", "8f", 0, 0.3409, 0.0749], ["Rh", "4c", 0, 0.7488, 0.25]], "relaxed_in": "r²SCAN", "starting_structure": "a calculated one from the Alexandria database"}, "values": {"unscreened_plasma_energy_of_free_electrons_eV": 2.72, "least_unscreened_plasma_energy_over_polarisations_eV": 2.53, "polarisation_of_plasmon_and_onset": "along a", "lowest_plasmon_eV": 8.7, "interband_onset_eV": null, "reflectance_percent": {"450 nm": 51, "550 nm": 52, "633 nm": 53, "650 nm": 53}, "permittivity_at_633_nm": {"ε1": -2.1, "ε2": 14}, "interband_ε2": {"0.5 eV": 25, "0.75 eV": 32, "1 eV": 25, "1.25 eV": 21, "1.5 eV": 17, "2 eV": 14, "3 eV": 7.5, "5 eV": 2.6}, "plasmonic_quality_−ε1/ε2_at_633_nm": 0.15, "colour_CIELAB": {"L*": 77, "a*": 1, "b*": 2, "C*": 2}, "sunlight_absorbed_by_an_opaque_piece_percent": 46, "daylight_through_a_10_nm_film_percent": 34, "width_of_hyperbolic_range_eV": 0.0, "absorption_of_a_small_sphere_in_water_um2_per_um3": {"400 to 700 nm": 26, "700 to 1350 nm": 7.5}, "mean_interband_ε2_from_800_to_2500_nm": 24}, "ground_state": {"method": "r²SCAN", "program": "dft", "energy_above_hull_meV_per_atom": 43, "magnetic_order": "none"}, "notes_on_the_results": {"notes": ["The free electrons' plasma energy is 2.72 eV (2.8 along a, 2.8 along b and 2.5 along c). The plasmon is given for light polarised along a, where the crystal conducts best. That polarisation's ε₁ first rises through zero at 0.55 eV, but with an ε₂ of 26 that is too damped to count as a plasmon. The lowest zero that is sharp, or has little loss, is the plasmon at 8.70 eV.", "Up to 8 eV, the mean ε₂ of the transitions between bands has a local peak of 33 at 0.8 eV. For light polarised along a, the ε₂ of the transitions between bands is already over 1 at 0.3 eV, the lowest energy that is looked at, so no onset is given. A clear window, in which it stays under 1 just above the plasmon, is looked for only where the plasmon lies under 5 eV.", "At 633 nm, by axis, ε is 3.3 + 16i along a, −3.0 + 13i along b and −6.6 + 12i along c. Depending on the polarisation, it reflects 47% along a, 52% along b and 59% along c, a contrast of 12 points.", "Between 0.5 and 5 eV, a small sphere of it in water absorbs with its most prominent peak at 4.98 eV, where its cross-section for each volume is 118 μm² per μm³ and ε is −1.7 + 2.5i for the polarisation that absorbs most. The sphere's plasmon needs ε₁ near −3.5 and a small ε₂.", "From 1.44 eV to 2.11 eV, ε₁ is negative for one polarisation and positive for another, and that is the widest of several such stretches. But to count as hyperbolic it has to be larger in size than ε₂ in both, and no such range is 0.05 eV wide. Within that stretch it comes nearest at 1.76 eV, where ε is 4.3 + 14i along a, −1.6 + 17i along b and −5.4 + 16i along c."]}, "run_times": {"this_property": ["r²SCAN single point with independent-particle optics (8 atoms, 288 k-points, 144-point k-mesh for the optics, 161 bands, k·p interpolation between the k-points): 84 s on 4 vCPUs (AMD EPYC)."]}}